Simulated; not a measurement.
{"formula": "MgRhZn4", "space_group": "F-43m", "property": "plasma frequency and Fermi velocity", "method": {"name": "r²SCAN", "program": "The DFT code and BoltzTraP2 26.3.1", "known_error": "In our tests on 28 metals, its plasma frequencies missed the measured ones by 13% in the median and were mostly too high, most of all in the magnets Fe and FeSn, at 1.7 and 2.6 times the measured."}, "notes": ["BoltzTraP2 interpolated the bands from 220 irreducible k-points. The sums over the Fermi surface are at 300 K, without spin–orbit coupling. The plasma frequency is Drude's, unscreened. All electrons are taken to have one mean free path λ, which isn't calculated. Correlations that make electrons heavier are left out."], "values": {"plasma_frequency_eV": 5.06, "rms_fermi_velocity_1e5_m_per_s": 6.3, "resistivity_times_mean_free_path_1e-16_ohm_m2": 12.4}, "structure": {"cell": {"a": 6.982}, "sites": [["Mg", "4a", 0, 0, 0], ["Rh", "4c", 0.25, 0.25, 0.25], ["Zn", "16e", 0.6245, 0.6245, 0.6245]], "relaxed_in": "r²SCAN", "starting_structure": "a calculated one from the Alexandria database"}, "ground_state": {"method": "r²SCAN", "program": "dft", "energy_above_hull_meV_per_atom": 66, "magnetic_order": "none"}, "notes_on_the_results": {"notes": ["On their own k-mesh, these sums have 0.35 states per eV and atom at the Fermi level."]}, "run_times": {"this_property": ["r²SCAN single point with band energies, 5 runs (6 atoms, 8×8×8 k-mesh): from 10 s (bands at 45 k-points) to 42 s (bands at 320 k-points) on 4 vCPUs (Intel Xeon), summing to 2.1 min.", "BoltzTraP2, band interpolation and Boltzmann transport, 3 runs (6 atoms, 3 bands): from 7 s (45 irreducible k-points) to 8 s (84 irreducible k-points) on 4 vCPUs (AMD EPYC), summing to 22 s.", "Together these used 9.7 vCPU-minutes."]}}